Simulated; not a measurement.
{"formula": "SrPdBi", "space_group": "Pnma", "property": "Bader charges", "method": {"name": "r²SCAN+rVV10, with Bader's analysis of the density", "program": "our DFT code", "known_error": "In our tests on over 100 crystals, our DFT code's and VASP's mean charges of an element differed by 0.01 e in the median, and by about 0.3 e at most, in perchlorates, where our DFT code's match a calculation with all the electrons."}, "notes": ["A Bader charge is not an oxidation state: in a salt it's usually smaller, and in an alloy it also counts how the atoms share the space.", "Our own script averages the atoms' charges, and gives any maximum of the density on a bond between two like atoms of a non-metal or metalloid to those atoms.", "Electrons between the atoms, as in an electride, count as an atom's unless the density has a maximum there.", "The values leave out spin–orbit coupling."], "caution": "The crystal's structure or ground state is in some doubt; see the notes after the results.", "values": {"mean_charges_e": {"Sr": 1.36, "Pd": -0.82, "Bi": -0.54}, "mean_basin_volumes_Å3": {"Sr": 19.5, "Pd": 25.9, "Bi": 32.5}}, "structure": {"cell": {"a": 7.855, "b": 4.838, "c": 8.201}, "sites": [["Sr", "4c", 0.0098, 0.25, 0.1997], ["Pd", "4c", 0.3126, 0.25, 0.9181], ["Bi", "4c", 0.19, 0.25, 0.5915]], "relaxed_in": "r²SCAN+rVV10", "starting_structure": "a calculated one from the Open Quantum Materials Database"}, "ground_state": {"method": "r²SCAN+rVV10", "program": "our DFT code", "energy_above_hull_meV_per_atom": 0, "magnetic_order": "none"}, "notes_on_the_results": {"notes": ["The remaining notes are on the crystal's structure and ground state.", "Learned potentials relaxed some other structures of this formula and put them higher, and DFT didn't calculate them, so one may still be lower."]}, "run_times": {"this_property": ["Our DFT code, r²SCAN+rVV10 single point with Bader charges (12 atoms, 300 k-points): 17 s on 16 vCPUs (AMD EPYC)."]}}